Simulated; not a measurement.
{"formula": "LaMg6In6", "space_group": "Immm", "property": "electric field gradients and quadrupole couplings", "method": {"name": "r²SCAN", "program": "dft", "known_error": "In our tests on 74 crystals, 83 quadrupole couplings of various elements lay typically 10% from the measured ones, and within 25% four times in five, though small ones can be far off."}, "notes": ["The gradients are for atoms at rest. Vzz is the tensor's principal value of largest size. A coupling is the size of eQVzz/h, for the isotope's tabulated quadrupole moment Q (Stone, IAEA, INDC(NDS)-0833, 2021). A site's number counts its element's sites in the structure's order.", "Spin–orbit coupling is left out, which can move the gradients at and beside In. In our tests it moved some heavy elements' by next to nothing, and Bi's in Bi₂Se₃ by over half."], "caution": "Some of these results are doubtful; see the notes after them.", "values": {"sites": {"La": {"Vzz_1e21_V_per_m2": 2.98, "asymmetry": 0.22, "isotope": "139La", "quadrupole_coupling_size_MHz": 14.8, "highest_NQR_line_MHz": 3.16}, "Mg1": {"Vzz_1e21_V_per_m2": 0.23, "asymmetry": 0.65, "isotope": "25Mg", "quadrupole_coupling_size_MHz": 1.12, "highest_NQR_line_MHz": 0.314}, "Mg2": {"Vzz_1e21_V_per_m2": -0.35, "asymmetry": 0.22, "isotope": "25Mg", "quadrupole_coupling_size_MHz": 1.68, "highest_NQR_line_MHz": 0.499}, "In1": {"Vzz_1e21_V_per_m2": -10.2, "asymmetry": 0.33, "Vzz_axis": "along b (towards a neighbouring In)", "isotope": "115In", "quadrupole_coupling_size_MHz": 191, "highest_NQR_line_MHz": 31.5}, "In2": {"Vzz_1e21_V_per_m2": -16.4, "asymmetry": 0.89, "Vzz_axis": "along b", "isotope": "115In", "quadrupole_coupling_size_MHz": 306, "highest_NQR_line_MHz": 47.6}, "In3": {"Vzz_1e21_V_per_m2": 13.3, "asymmetry": 0.52, "Vzz_axis": "along c", "isotope": "115In", "quadrupole_coupling_size_MHz": 248, "highest_NQR_line_MHz": 40.4}}}, "structure": {"cell": {"a": 6.159, "b": 9.792, "c": 10.396}, "sites": [["La", "2a", 0, 0, 0], ["Mg", "4h", 0, 0.2597, 0.5], ["Mg", "8k", 0.25, 0.25, 0.25], ["In", "4g", 0, 0.3497, 0], ["In", "4i", 0, 0, 0.3446], ["In", "4j", 0.5, 0, 0.1732]], "relaxed_in": "r²SCAN", "starting_structure": "a calculated one from the Alexandria database"}, "ground_state": {"method": "r²SCAN", "program": "dft", "energy_above_hull_meV_per_atom": 16, "magnetic_order": "none"}, "notes_on_the_results": {"notes": ["By Löwdin's projections, In1's p orbital along the axis of Vzz holds 0.89 electrons, and the two across it 0.86 each on average; In2's p orbital along the axis of Vzz holds 1.21 electrons, and the two across it 0.70 each on average; In3's p orbital along the axis of Vzz holds 0.72 electrons, and the two across it 1.07 each on average. These counts move charge from anions to cations, so they compare only between sites with like neighbours, and to about 0.03 electron. In our tests such counts followed large changes of a gradient, but not always those of about 10%.", "At La, Mg1 and Mg2, a coarser mesh of k-points may change the gradient by up to a quarter, or by 0.04 × 10²¹ V/m² where it is small.", "Where the asymmetry is near 1, Vzz's sign and axis say little."]}, "run_times": {"this_property": ["r²SCAN single point with electric field gradients, 2 runs (13 atoms): 8 s (288 k-points) and 17 s (576 k-points) on 16 vCPUs (AMD EPYC).", "r²SCAN single point (13 atoms, 288 k-points): 13 s on 16 vCPUs (AMD EPYC).", "Together these used 10 vCPU-minutes."]}}